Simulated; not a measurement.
{"formula": "Ag2HgGeTe2Se2", "space_group": "Fmm2", "property": "plasma frequency and Fermi velocity", "method": {"name": "r²SCAN+rVV10", "program": "The DFT code and BoltzTraP2 26.3.1", "known_error": "In our tests on 28 metals, its plasma frequencies missed the measured ones by 13% in the median and were mostly too high, most of all in the magnets Fe and FeSn, at 1.7 and 2.6 times the measured."}, "notes": ["The remaining notes are on the crystal's structure and ground state.", "r²SCAN+rVV10 puts Cu's and Ag's filled d levels too high, so such a compound's gap is typically 0.6 to 1.1 eV too narrow, and can close."], "caution": "Some of these results are doubtful; see the notes after them.", "values": {"plasma_frequency_eV": null, "rms_fermi_velocity_1e5_m_per_s": null, "resistivity_times_mean_free_path_1e-16_ohm_m2": null}, "structure": {"cell": {"a": 8.563, "b": 8.821, "c": 12.223}, "sites": [["Ag", "8b", 0.25, 0.25, 0], ["Hg", "4a", 0, 0, 0.2383], ["Ge", "4a", 0, 0, 0.7266], ["Te", "8c", 0, 0.2303, 0.8589], ["Se", "8d", 0.228, 0, 0.6128]], "relaxed_in": "r²SCAN+rVV10", "starting_structure": "a calculated one from the Open Quantum Materials Database"}, "ground_state": {"method": "r²SCAN+rVV10", "program": "dft", "energy_above_hull_meV_per_atom": 43, "magnetic_order": "none"}, "notes_on_the_results": {"notes": ["BoltzTraP2 interpolated the bands from 7448 irreducible k-points. The sums over the Fermi surface are at 300 K, without spin–orbit coupling. The plasma frequency is Drude's, unscreened. All electrons are taken to have one mean free path λ, which isn't calculated. Correlations that make electrons heavier are left out. The figures below failed a check, so they are only a guide, and aren't given as values.", "The plasma frequency is 0.34 eV along a, 0.23 along b and 0.21 along c, with a root mean square of 0.27. The root-mean-square velocity is 3.10 × 10⁵ m/s.", "The resistivity times λ is 1500 × 10⁻¹⁶ Ω m² along a, 3900 along b and 4100 along c, with a harmonic mean of 2500. A product of over 999 isn't given as a value, since it is only rough, and the k-mesh's noise can make it far too low.", "With under 0.02 states per eV and atom at the Fermi level the sums are unsure, since the k-meshes may miss or misjudge such small pockets of carriers. The valence and conduction bands overlap by next to nothing, if at all, so the number of carriers depends strongly on the temperature."]}, "run_times": {"this_property": ["r²SCAN+rVV10 single point with band energies, 16 runs (8 atoms, 200 k-points): from 13 s (bands at 71 k-points) to 71 s (bands at 1,489 k-points) on 16 vCPUs (AMD EPYC), summing to 11 min.", "BoltzTraP2, band interpolation and Boltzmann transport, 5 runs (8 atoms, 4 bands): from 2 s (71 irreducible k-points) to 41 s (2,902 irreducible k-points) on 4 vCPUs (Intel Xeon), summing to 52 s.", "BoltzTraP2, band interpolation and Boltzmann transport (8 atoms, 4 bands, 7,448 irreducible k-points): 2.9 min on 32 vCPUs (AMD EPYC).", "Together these used 4.5 vCPU-hours."]}}